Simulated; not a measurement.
{"formula": "BaTiO3", "space_group": "R3m", "property": "point defect", "of": {"defect": "N on O's site"}, "method": {"name": "HSE06 supercell at one k-point, with the atoms relaxed from where r²SCAN left them after a search in PBEsol, and corrected for its size, with r²SCAN's changes of energy in a larger supercell of 130 atoms", "program": "VASP 6.6.1, with our DFT code for the band gap and the permittivities, and pydefect 0.10.1 for the correction", "known_error": "Only two deep acceptors' levels were checked, which were 0.06 and 0.13 eV deeper than measured; those tests had no larger supercell and no relaxation in the hybrid."}, "notes": ["Charges from +3 to −1 were calculated, in a supercell of 60 atoms whose images lie 9.8 Å apart. There, at one mean-value k-point, away from Γ, VASP relaxed 29 defect structures with PBEsol, and then, with r²SCAN, the best at each charge that the defect held. A relaxation stops, often at its first step in the second functional, once it is predicted to gain under 4 meV more in the first or 8 meV in the second, and that gain is counted. One that runs out of steps may have up to 50 meV left. The size correction (after Kumagai and Oba) uses a static permittivity of 24 to 46 by axis.", "Only the nearest neighbours are listed, so longer bonds may be left out.", "In such a compound of Ti, HSE06's gap may be too wide as well as too narrow, and the levels' depths err with it.", "The remaining notes are on the crystal's structure and ground state.", "The gap in r²SCAN is typically 20 to 30% too narrow, by our tests."], "caution": "Some of these results are doubtful; see the notes after them.", "structure": {"cell": {"a": 5.68, "c": 6.994}, "sites": [["Ba", "3a", 0, 0, 0], ["Ti", "3a", 0, 0, 0.4865], ["O", "9b", 0.1635, 0.8365, 0.3496]], "relaxed_in": "r²SCAN", "starting_structure": "a measured one from the Crystallography Open Database"}, "values": {"host_band_gap_eV": 4.2, "stable_charges": null, "transition_levels": [{"charges": "+3/-1", "above_valence_band_eV": null, "below_conduction_band_eV": null}]}, "ground_state": {"method": "r²SCAN", "program": "our DFT code", "energy_above_hull_meV_per_atom": 0, "magnetic_order": "none"}, "notes_on_the_results": {"notes": ["VASP then relaxed the perfect cell and five of the defect's structures in HSE06, on the same lattice. The perfect cell's atoms moved by up to 0.03 Å, which gained 0.13 eV, and the defect's structures were given the same moves beforehand. The valence-band top is the perfect cell's highest level, moved by r²SCAN's step from its k-point to the true top. The gap of 4.20 eV is HSE06's by our DFT code on r²SCAN's structure, plus the 0.24 eV by which relaxing widened it at the cell's k-point.", "The study in r²SCAN has these doubts. The closed shell at a charge of +1 came out unstable beside a stable open one, from whose structure it wasn't started. So a lower form or spin of it may have been missed, and its energy and levels aren't settled. The hybrid started only from its structures, so a level beside a charge of +1 isn't settled here either.", "With r²SCAN, VASP also relaxed the states that are stable or nearly so in a larger supercell, of 130 atoms whose images lie 12.7 Å apart, and corrected them likewise. That changed their energies by −0.10 eV at +3, 0.00 eV at +2, +0.01 eV at +1, 0.00 eV at 0 and +0.09 eV at −1. HSE06 wasn't run in that cell, and its energies at those charges are given the same changes.", "As the Fermi level rises through the gap, the defect's charge seems to go from +3 to −1. (+3/−1) isn't settled, and came out 1.73 eV above the valence-band top and 2.47 eV below the conduction-band bottom. It takes more than one electron at once (negative U), and there the charge +2 lies 0.01 eV higher, +1 lies 0.42 eV higher and 0 lies 0.05 eV higher.", "Counting from the valence-band top, the study from r²SCAN's energies, in HSE06's gap of 3.96 eV on r²SCAN's structure, has (+3/+2) at 1.48 eV; (+2/0) at 1.50 eV; (0/−1) at 1.65 eV. Not all of that study's levels are settled.", "At a charge of −1, it has 2 Ti at 1.86 to 1.89 Å, where O had 2 Ti at 1.84 to 2.20 Å. At a charge of +3, it has 2 O at 1.41 to 1.46 Å and 1 Ti at 1.91 Å, where O had 2 Ti at 1.84 to 2.20 Å, and lies 1.5 Å off the site, and one O atom has moved 0.8 Å towards the defect's site.", "At a charge of +1 it can rearrange, but the best such structure that was found misses being stable by 0.42 eV where it comes nearest: it has 1 O at 1.48 Å and 2 Ti at 2.01 to 2.06 Å, where O had 2 Ti at 1.84 to 2.20 Å, and one O atom has moved 1.2 Å towards the defect's site.", "The defect's own relaxation in HSE06 gained 0.12 eV at +3, 0.09 eV at +2, 0.09 eV at +1, 0.02 eV at 0 and 0.02 eV at −1.", "The following capture's numbers are only for information, and aren't settled, since one of its two states isn't counted as stable. At a charge of 0 the defect can capture an electron from the conduction-band bottom, which frees 2.52 eV. The atoms then move, by 2.0 amu^½ Å in mass-weighted distance, and give 1.21 eV to phonons, so the emission peaks at 1.32 eV. Of that relaxation, 0.38 eV is the correction for the cell's size, mostly for the ions' polarisation beyond it. The motion and its forces are only those within the cell. By the forces that set off that motion, the phonons' mean energy is 57 meV, and so the Huang–Rhys factor is 21. That makes the band 0.62 eV wide at half its height in the cold, and 0.69 eV at 300 K. The two states' parabolas cross 0.36 eV up, which is the classical barrier to capture without light. Any error in HSE06's gap passes into these energies. This capture is at the level (0/−1), 1.68 eV above the valence-band top and 2.52 eV below the conduction-band bottom. That isn't among the levels above, since the state at a charge of 0 misses being stable by 0.05 eV where it comes nearest. In that state, with one unpaired electron and 65% of the atoms' spin on one N, it has 2 Ti at 2.00 to 2.07 Å and 4 Ba at 2.81 to 2.94 Å, where O had 2 Ti at 1.84 to 2.20 Å and 4 Ba at 2.76 to 2.94 Å."]}, "run_times": {"this_property": ["Our DFT code, r²SCAN single point, 2 runs (5 atoms): 6 s (128 k-points) and 8 s (9×9×9 k-mesh) on 4 vCPUs (AMD EPYC).", "Our DFT code, HSE06 single point with band energies (5 atoms, 128 k-points, bands at 2 k-points): 14 s on 16 vCPUs (AMD EPYC).", "Our DFT code, r²SCAN single point with band energies (5 atoms, 250 k-points, bands at 4 k-points): 6 s on 4 vCPUs (AMD EPYC).", "Our DFT code, r²SCAN DFPT Γ-point phonons, permittivity and Born charges with their ground state (5 atoms, 128 k-points, 128-point k-mesh for the density and further k-points of its own for the field's response): 19 s on 4 vCPUs (AMD EPYC).", "pydefect, finite-size charge corrections, 39 runs: 2 to 3 s each on 4 vCPUs, summing to 90 s.", "Its runs, timed or not, include those on the perfect crystal, and the semilocal search for the defect's structures."]}}